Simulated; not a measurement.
{"fragment": "CH2CF2", "formula": "C2H2F2", "face": "Rh(100)", "about": "Part of a network of reactions for the thermal atomic layer deposition of Rh on itself. The slab was cut from the crystal at rev-vdW-DF2's lattice (a = 3.811 Å), and is 7.6 Å thick, with its lowest 60% of atoms held. In rev-vdW-DF2 its surface energy is 14% above that of the lowest face that was tried, (111). In rev-vdW-DF2's tests of this slab with Cl, CO and an adatom, a finer k-mesh than the energies' moved an energy of adsorption by up to 0.01 eV (0.6%), a wider cell (where the site was the same) by 0.007 eV (0.4%), and more held layers by 0.02 eV (1.1%), where the percentages are of those energies' mean size.", "method": "Plane-wave PAW DFT. rev-vdW-DF2 made the structures and vibrations, from starts that learned potentials proposed, and r²SCAN+rVV10, optB88-vdW and RPBE are single points on those structures. optB88-vdW is close kin to rev-vdW-DF2, so their agreement shows little, and RPBE has no dispersion, so it binds large fragments too weakly. A star marks what is adsorbed. Each fragment is alone in its cell on a clean face, where a film that grows is crowded and rough. Energies are electronic, with no zero-point energy unless they say so. The slab is Rh80, with its lowest 48 atoms held, in a cell of 1.16 nm² by 22.5 Å, with a dipole correction. Its k-mesh is 2×2 shifted for structures and 3×3 for energies, which are extrapolated from a Gaussian smearing of 0.2 eV. Each energy had a search for lower electronic states. rev-vdW-DF2's also tested for a magnet, and the other methods have spin only where it found one. Free molecules and solids were relaxed in rev-vdW-DF2 too, in cells and meshes of their own, and each method has one cutoff for them and the slab. Atoms count as bonded within 1.22 times the sum of their covalent radii plus 0.1 Å, and hollows of different stacking aren't told apart. Wavenumbers are with the slab held still, so by the reduced mass the stretch of a bond to one of its atoms is too low, by up to about half where that atom is much the lighter.", "search": "The learned potential PET-MAD relaxed 112 starts, which were made by docking it at random sites. It then tried 64 changes to the lowest. Another learned potential relaxed 144 more starts. DFT relaxed 3 of the proposed structures.", "known_errors": ["Against 9 binding energies of H, O and small molecules on Ru, Rh and Ir, derived from measurements, the mean absolute error was 0.33 eV (29% of the mean size) in rev-vdW-DF2, 0.49 (43%) in r²SCAN+rVV10, 0.33 (29%) in optB88-vdW and 0.29 (25%) in RPBE. In rev-vdW-DF2, all of them were too strong. RPBE's error is mostly that of NH₃ and two alkanes, which it binds too weakly or not at all. In rev-vdW-DF2, 7 differences between them of over 0.2 eV (0.61 on average) were 25% off, and 100% had the right sign. So rev-vdW-DF2 missed our pass mark (0.2 eV and 25%, with differences under 50% off and 85% right in sign). Trends between faces are barely tested. No measured case had a halogen, a precursor or a large ligand, or was on Mo or a compound.", "A random 75 early fragments were searched again, about three times as hard and from another seed. In rev-vdW-DF2 that found a state over 0.1 eV lower (3% of a mean formation energy) in 6 of them, by at most 0.8 eV. The larger ones among them had had about 50 to 65 starts on PET-MAD, where later ones have 112."], "first_starts_that_became_something_else_on_PET-MAD": {"CH2* + CF2*": 1}, "adsorption_energy_eV": {"reaction": "CH2CF2(g) → CH2CF2*", "rev-vdW-DF2": -1.4, "r²SCAN+rVV10": -1.69, "optB88-vdW": -1.41, "RPBE": -0.55, "range": "1.14 eV, 90% of their mean size (0.29 eV without RPBE)", "signs": "agree"}, "formation_energy_eV": {"reaction": "2 CH4(g) + 2 HF(g) → CH2CF2* + 4 H2(g)", "rev-vdW-DF2": 2.33, "r²SCAN+rVV10": 2.37, "optB88-vdW": 2.26, "RPBE": 3.48, "range": "1.22 eV, 47% of their mean size (0.11 eV without RPBE)", "signs": "agree"}, "desorption": {"about": "Whole, by detailed balance with an ideal gas, assuming that every collision sticks with no barrier, on 15 sites a nm². It may react sooner. The adsorbate's atoms vibrate harmonically on a rigid slab, with imaginary modes and those under 50 cm⁻¹ raised to that, which understates the entropy of what is loosely bound.", "°C": [200, 300, 400], "rev-vdW-DF2_zero_point_change_on_adsorbing_eV": -0.01, "free_energy_of_adsorption_at_10_Pa_eV": {"rev-vdW-DF2": [-0.16, 0.09, 0.34], "r²SCAN+rVV10": [-0.45, -0.19, 0.06], "optB88-vdW": [-0.17, 0.08, 0.33], "RPBE": [0.69, 0.94, 1.2]}, "log10_rate_constant_per_s": {"rev-vdW-DF2": [2.3, 4.8, 6.5], "r²SCAN+rVV10": [-0.8, 2.3, 4.4], "optB88-vdW": [2.2, 4.7, 6.4], "RPBE": [11.4, 12.3, 12.9], "range": [12.2, 10.0, 8.5], "range_without_RPBE": [3.1, 2.5, 2.1]}}, "in_rev-vdW-DF2": {"bonded": "C to 1 Rh (×2)", "bonds_to_the_slab_Å": {"C1–Rh(s)": [2.1], "C4–Rh(s)": [2.06]}, "own_bonds_Å": {"C1–H2": 1.1, "C1–H3": 1.1, "C1–C4": 1.48, "C4–F5": 1.38, "C4–F6": 1.38}, "bader_charge_e": -0.27, "bader_charges_e": {"C1": -0.11, "H2": 0.06, "H3": 0.06, "C4": 0.98, "F5": -0.63, "F6": -0.63}, "work_function_eV": {"clean": 5.37, "with_it": 5.41}, "d_band_centre_of_the_bonded_atoms_when_clean_eV": -1.69, "largest_move_of_a_slab_atom_Å": 0.07, "wavenumbers_cm-1": "25 70 91 190 201 398 399 503 597 647 813 882 972 1093 1128 1348 2951 3031", "structure_Å": "C1 0.00 0.00 2.06; H2 -0.92 -0.42 2.50; H3 0.92 -0.42 2.50; C4 0.00 1.48 2.06; F5 -1.10 2.04 2.68; F6 1.10 2.04 2.68; Rh(s) 0.00 -0.65 0.06; Rh(s) 0.00 2.00 0.07"}, "run_times": ["a search for a fragment's poses with the learned potential PET-MAD (86 atoms): 664 s on 16 vCPUs (Intel Xeon).", "relaxations with a learned potential, and not DFT (86 atoms): 9 s on one shared H100.", "rev-vdW-DF2 relaxation of a slab, 4 runs (80 to 86 atoms): 67 to 268 s each on 16 vCPUs (AMD EPYC, Intel Xeon).", "rev-vdW-DF2 single point on a slab, with a search for lower electronic states, 3 runs (80 to 86 atoms): 26 to 531 s each on 16 vCPUs (AMD EPYC).", "r²SCAN+rVV10 single point on a slab, with a search for lower electronic states, 2 runs (80 to 86 atoms): 289 to 309 s each on 16 vCPUs (Intel Xeon).", "optB88-vdW single point on a slab, with a search for lower electronic states, 2 runs (80 to 86 atoms): 98 to 125 s each on 16 vCPUs (Intel Xeon).", "RPBE single point on a slab, with a search for lower electronic states, 2 runs (80 to 86 atoms): 41 to 69 s each on 16 vCPUs (Intel Xeon).", "rev-vdW-DF2 force constants of an adsorbate by finite differences in the DFT code (86 atoms): 837 s on 16 vCPUs (AMD EPYC)."]}